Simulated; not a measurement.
{"formula": "LiB3O5", "space_group": "Pna2_1", "property": "relaxed structure and ground state", "method": {"name": "rev-vdW-DF2", "program": "VASP 6.6.1", "in_general": "The crystal is relaxed with density functional theory in VASP, a plane-wave PAW code, using rev-vdW-DF2, a nonlocal van der Waals functional, with spin. DFT starts from a learned potential's guess (PET-MAD or PET-OMat) where that lies near the starting structure, and from the starting structure too where the guess goes far. A few collinear magnetic orders are tried wherever a moment survives, and the relaxation keeps the starting symmetry unless such an order lowers it. All this is at 0 K, for perfectly ordered crystals, without zero-point energy, spin–orbit coupling or a Hubbard U. VASP gives the energies, forces and stresses, and our own optimiser moves the atoms and the cell, with the stress corrected for the finite cutoff."}, "values": {"volume_Å3_per_atom": 8.97, "density_g_per_cm3": 2.46, "formation_energy_eV_per_atom": -2.535, "band_gap_eV": 6.38, "least_direct_gap_eV": 6.38, "magnetic_order": "none"}, "structure": {"cell": {"a": 8.387, "b": 7.373, "c": 5.22}, "sites": [["Li", "4a", 0.0831, 0.0678, 0], ["B", "4a", 0.009, 0.6646, 0.1385], ["B", "4a", 0.1573, 0.7486, 0.7606], ["B", "4a", 0.1956, 0.4423, 0.9422], ["O", "4a", 0.0585, 0.7989, 0.9647], ["O", "4a", 0.0852, 0.5028, 0.1429], ["O", "4a", 0.1173, 0.2936, 0.7948], ["O", "4a", 0.1588, 0.8741, 0.5657], ["O", "4a", 0.2412, 0.5902, 0.7605]], "relaxed_in": "rev-vdW-DF2", "starting_structure": "a measured one from the Crystallography Open Database", "before_relaxation": {"space_group": "Pna2_1", "cell": {"a": 8.444, "b": 7.378, "c": 5.142}, "sites": [["Li", "4a", 0.0872, 0.0667, 0], ["B", "4a", 0.0097, 0.6643, 0.1448], ["B", "4a", 0.1571, 0.7485, 0.7651], ["B", "4a", 0.1943, 0.4432, 0.9481], ["O", "4a", 0.0581, 0.7978, 0.9694], ["O", "4a", 0.0865, 0.5044, 0.152], ["O", "4a", 0.1161, 0.2954, 0.8008], ["O", "4a", 0.1613, 0.8748, 0.5707], ["O", "4a", 0.2388, 0.5903, 0.7646]]}}, "measured": ["Measured at 293 K: a = 8.444 Å, b = 7.378 Å and c = 5.142 Å (Acta Crystallographica B, 1997; COD 2101954). The relaxed volume is 0.8% larger. In the measured cell, the relaxed fractional coordinates put every atom within 0.05 Å of its measured place."], "notes_on_the_results": {"notes": ["Relaxed LiB₃O₅: space group Pna2_1, 36 atoms in the primitive cell, 8.97 Å³ per atom, 2.46 g/cm³", "Neighbours: Li has 5 O (4 at 2.00 to 2.10 and 1 at 2.75 Å) [1 more O at 2.87 Å]. B1 and B2 have 3 O at 1.35 to 1.41 Å. B3 has 4 O (2 at 1.47, 1 at 1.49 and 1 at 1.50 Å). O1, O3 and O5 have 2 B at 1.36 to 1.50 Å (119 to 120° apart) and 1 Li at 2.00 to 2.01 Å. O2 has 2 B at 1.35 and 1.47 Å (124° apart). O4 has 2 B at 1.38 and 1.47 Å (124° apart) and 2 Li at 2.10 and 2.75 Å. The shortest Li–B distance is 2.74 Å and Li–Li 3.12 Å.", "Formation energy: −2.535 eV per atom, from bcc Li (space group Im-3m), α-rhombohedral B (space group R-3m) and O₂ molecules.", "Magnetism: no moments survive from a start with parallel spins.", "Band gap (rev-vdW-DF2): 6.38 eV, direct, at Γ."]}, "run_times": {"this_calculation": ["The learned potential PET-MAD, first guess at the structure, which DFT may not use (36 atoms): 16 s on 4 vCPUs (Intel Xeon).", "VASP, rev-vdW-DF2 single point, 2 runs (36 atoms): 77 s (60 k-points) and 86 s (16 k-points, spin-polarised, light settings) on 32 vCPUs (AMD EPYC).", "The learned potential PET-OMat, finite-difference Hessian to precondition DFT's relaxation (36 atoms): 12 s on 4 vCPUs (Intel Xeon).", "VASP, rev-vdW-DF2 relaxation (36 atoms, 16 k-points, 3 steps): 2.3 min on 32 vCPUs (AMD EPYC).", "VASP, rev-vdW-DF2 single point with band energies (36 atoms, 45 k-points, bands at 73 k-points): 2.8 min on 32 vCPUs (AMD EPYC).", "Together these used 4.2 vCPU-hours."]}}